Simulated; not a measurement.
{"formula": "YAl4", "space_group": "Imma", "property": "relaxed structure and formation energy", "method": {"name": "r²SCAN", "program": "dft", "known_error": "On alloys and other crystals with few anions or none in our tests, it missed measured formation enthalpies by 0.05 eV per atom and volumes by 1.5% on average. Its competing phases and elements may have used any of our builds. Put on one zero, their energies agreed within 0.13 meV per atom in nine of ten, but about one magnetic run in fifty ended in another state."}, "notes": ["A learned potential took the relaxation's first steps, and DFT finished it. No distortion of lower symmetry was looked for, except any that an order of spins or orbitals brings, so the crystal may be unstable against one.", "The hull is built from a list of measured and predicted phases of these elements, in the same method. Most of those were relaxed by a learned potential and then loosely by DFT, which in a few left the potential's cell as it was.", "In our tests the cohesive energies of 22 transition metals missed by 0.4 eV per atom on average, and a compound carries its elements' errors in proportion.", "The states at the Fermi level are averaged over about 0.1 eV.", "A label such as Al1 counts that element's sites, in the structure's order.", "The formation energy is relative to hcp Y (ferromagnetic in r²SCAN, unlike the real metal; the moments lower that metal by about 40 meV per Y atom) and fcc Al."], "structure": {"cell": {"a": 4.415, "b": 6.25, "c": 13.659}, "sites": [["Y", "4e", 0, 0.25, 0.3875], ["Al", "4a", 0, 0, 0], ["Al", "4e", 0, 0.25, 0.6135], ["Al", "8h", 0, 0.0368, 0.8018]], "relaxed_in": "r²SCAN", "before_relaxation": {"source": "a calculated one from the Alexandria database", "space_group": "Imma", "cell": {"a": 4.435, "b": 6.262, "c": 13.744}, "sites": [["Y", "4e", 0, 0.25, 0.388], ["Al", "4a", 0, 0, 0], ["Al", "4e", 0, 0.25, 0.6122], ["Al", "8h", 0, 0.0346, 0.8021]]}}, "values": {"formation_energy_eV_per_atom": -0.358, "energy_above_hull_meV_per_atom": 17, "cohesive_energy_eV_per_atom": 4.06, "band_gap_eV": 0.0, "states_at_fermi_level_per_eV_per_atom": 0.26, "unenhanced_sommerfeld_coefficient_mJ_per_K2_per_mol_of_atoms": 0.62, "density_g_per_cm3": 3.47, "volume_Å3_per_atom": 18.85, "magnetic_order": "none", "dimensions_of_bonding": 3, "is_polar": false, "nearest_neighbours_Å": {"Al–Al": 2.62, "Y–Al": 3.08}, "neighbours": {"Y": "13 Al at 3.08 to 3.15 Å", "Al1": "8 Al (2 at 2.72, 4 at 3.12 and 2 at 3.13 Å, the nearest two 180° apart) and 4 Y at 3.11 Å [cuboctahedron]", "Al2": "10 Al (4 at 2.83, 2 at 2.90 and 4 at 3.12 Å) and 3 Y (1 at 3.09 and 2 at 3.13 Å)", "Al3": "7 Al at 2.62 to 2.90 Å and 3 Y (2 at 3.08 and 1 at 3.15 Å)"}, "lowest_mixture_of_other_formulas": [{"formula": "YAl3", "space_group": "P6_3/mmc", "share_of_atoms": 0.8, "formation_energy_eV_per_atom": -0.468, "structure_is_from": "the Materials Project"}, {"formula": "Al", "share_of_atoms": 0.2}], "energy_above_that_mixture_meV_per_atom": 17}, "notes_on_the_results": {"notes": ["Learned potentials relaxed some other structures of this formula and put them higher, and DFT didn't calculate them. The nearest is in space group I4/mmm, and is estimated to lie about 80 meV per atom higher.", "The relaxed crystal is itself among the listed phases, one built by analogy.", "No moments survive from a start with parallel spins.", "Its electrons could fill whole bands, but these overlap the next by at least 1.10 eV."]}, "run_times": {"relaxation_and_ground_state": ["The learned potential PET-MAD, first guess at the structure, which DFT may not use (10 atoms): 14 s on 4 vCPUs (AMD EPYC).", "r²SCAN single point, 4 runs (10 atoms): from 6 s (200 k-points, light settings) to 11 s (480 k-points) on 4 vCPUs (AMD EPYC), summing to 33 s.", "r²SCAN relaxation (10 atoms, 192 k-points, 7 steps): 5 s on 16 vCPUs (AMD EPYC).", "r²SCAN single point with band energies (10 atoms, 240 k-points, bands at 220 k-points): 7 s on 16 vCPUs (AMD EPYC).", "Together these used 6.3 vCPU-minutes."]}}